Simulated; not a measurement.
{"material": "amorphous SiO₂/largely crystalline HfO₂ with an oxide layer of 75% Dy and 25% B", "family": "dipole layers between amorphous silica and largely crystalline hafnia", "design": {"dopant": "Dy", "codopant": "B", "share": 25}, "added_cations_1e14_per_cm2": {"B": 1.81, "Dy": 5.44}, "method": "Learned potentials made this structure. NEP89 quenched the two films, and PET-MAD relaxed them, and then, with every mass set to 25 u, melted the middle of the stack at 5000 K, held it at 3200 K for 4.5 ps, cooled it to 1400 K in 9 ps and then to 100 K, and relaxed it. r²SCAN in our DFT code at 500 eV (PAW, Γ point, dipole correction) then relaxed it for up to 12 steps, towards 0.12 eV/Å. Atoms tagged 0 stayed where the potentials put them, and those tagged 2 moved as one body. The undoped stacks' and crystalline oxides' values were calculated beforehand in our DFT code, with the same PAW files. A threshold shift is the vacuum step of a blank, which is the same stack with a layer of HfO₂, less this stack's. The learned potential is poor for open 4f shells, so it melted Y in place of Dy, and only the DFT relaxation tells the two apart. There Dy is trivalent, with its 4f electrons held in the core, so their levels are left out of the gap.", "check_against_measurements": "This method missed its check: for six elements, differences between mean shifts were 0.32 V off, where 0.25 was allowed and predicting no change gives 0.44. That supports a large change's direction, and not its size. The other quantities are unchecked. No measured shift was compared for B. Measured with Dy alone, in other stacks: about −0.25 V from a 1 nm cap, of which an unknown share reached the interface (Van Elshocht et al., Journal of Vacuum Science and Technology B 27, 209, 2009).", "limits": "There is no silicon channel, gate metal or fixed charge, and the layer was put at the interface by hand. The potentials have no explicit long-range electrostatics. PET-MAD's energies favour large dipoles more than r²SCAN's do, so it probably exaggerates differences between layers. The slab's free faces can set its gap. The melt's height is fixed by an assumed volume for each oxide, which the added thickness mostly repeats.", "note": "This is one small glass. Its step scatters from glass to glass by 0.6 to 1.2 V, depending on the layer, so only the mean of many is a prediction. A state's shares are as our DFT code divides it among the atoms, and another division would give other shares.", "caution": "Some of these results are doubtful; see the notes after them.", "zero_of_the_shifts": "The blank only adds HfO₂ to HfO₂, which should shift nothing, yet its vacuum step lies 0.26 ± 0.05 V from that of the stack with no layer, for an unknown cause. So the zero of these shifts is unsure by about that much, and those from the blank were mostly more negative than the measured ones. This layer's mean shift is negative from the blank and positive from the stack with no layer, so the calculation doesn't show which way it moves a threshold.", "threshold_shift_of_all_cells_V": {"mean": -0.259, "standard_error": 0.069, "cells": 128, "mean_from_the_stack_with_no_layer": 0.006}, "r2SCAN": {"vacuum_step_hafnia_less_silica_eV": -2.483, "slab_gap_eV": 3.707, "highest_filled_state_shares": {"O": 0.96, "Si": 0.03, "Hf": 0.0, "Dy": 0.01, "B": 0.0}, "lowest_empty_state_shares": {"O": 0.39, "Si": 0.0, "Hf": 0.61, "Dy": 0.0, "B": 0.0}, "threshold_shift_V": 0.097, "largest_force_left_eV_per_angstrom": 0.109, "dopants": {"B": {"effective_coordination_number": 2.96, "oxygen_bond_angstrom": 1.387, "share_of_its_oxygens_on_Si": 0.33, "share_of_its_oxygens_on_Hf": 0.5}, "Dy": {"effective_coordination_number": 5.05, "oxygen_bond_angstrom": 2.266, "share_of_its_oxygens_on_Si": 0.3, "share_of_its_oxygens_on_Hf": 0.65}}, "Si_O_Si_bridges": 43, "oxygens_on_one_Si": 10, "O_O_bonds": 0}, "structure_from_the_learned_potentials": {"cell_angstrom": [10.5, 10.5, 29.0], "elements": "O Si Si Si O O O Si O O O Si Si O Si O Si Si Si O Si O O Si O O O Si Si O O O O O Si O O Si O O Si O O O O Si O O Si O O O O Si O Si O O O Si Si O O Si O O O O O O O O Hf O O Hf O O O O Hf O O Hf Hf O Hf O O O Hf O Hf O O O O O Hf O Hf O O O Hf O O Hf O O Hf Hf O O Hf O O O O Hf Hf O O O O Hf O Hf O O Hf O O O Hf O O O Hf O Hf O O Hf Dy Dy O O O O O Dy B O O Dy B Dy O Dy O O O O", "tags": "11100011111001000110111001011001110001011000001100101011000001110010000121212211121221122211111221212111221211112122221122111122221211222222112111111111111111111111", "positions_angstrom": [[6.203, 2.111, 14.135], [4.733, 2.606, 10.731], [6.76, 6.965, 9.092], [1.159, 3.825, 5.903], [6.919, 7.622, 5.919], [6.469, 1.469, 6.14], [9.926, 4.181, 9.784], [0.586, 4.527, 12.427], [1.774, 0.262, 12.496], [5.897, 10.179, 9.815], [3.934, 9.408, 11.322], [8.874, 3.632, 6.228], [10.361, 4.846, 8.404], [3.443, 2.347, 14.516], [3.841, 4.795, 5.707], [1.033, 4.197, 7.49], [7.846, 0.888, 6.818], [7.051, 0.809, 9.878], [4.321, 10.287, 9.99], [4.77, 3.497, 5.308], [8.753, 4.858, 10.765], [0.107, 0.866, 10.501], [2.057, 8.062, 12.573], [8.081, 8.376, 6.803], [1.217, 0.791, 8.14], [7.968, 3.75, 11.594], [1.856, 8.238, 7.321], [5.672, 7.365, 11.946], [0.698, 10.351, 9.376], [8.982, 2.022, 6.522], [10.392, 9.069, 8.772], [4.685, 3.119, 12.259], [4.237, 6.667, 12.094], [9.85, 5.45, 11.85], [2.26, 1.358, 7.037], [3.602, 4.779, 7.306], [3.718, 9.927, 8.53], [0.58, 1.345, 11.993], [2.317, 4.683, 5.114], [7.967, 0.635, 11.156], [4.797, 2.967, 13.865], [7.567, 8.204, 8.362], [1.594, 2.268, 5.888], [10.159, 4.002, 5.277], [4.715, 6.122, 5.385], [6.066, 3.047, 6.191], [1.936, 5.384, 12.084], [6.206, 2.209, 10.191], [0.318, 7.854, 7.796], [0.245, 6.421, 8.57], [1.74, 9.469, 10.253], [8.157, 9.908, 6.261], [2.082, 9.495, 15.362], [4.162, 3.597, 8.248], [10.282, 3.749, 16.734], [2.784, 6.574, 12.789], [7.372, 3.883, 5.667], [3.384, 2.216, 7.849], [7.768, 0.681, 8.403], [3.17, 9.232, 7.154], [5.41, 7.195, 6.395], [4.138, 3.828, 9.832], [5.926, 7.498, 10.364], [2.359, 9.41, 11.735], [5.585, 6.609, 7.91], [2.811, 0.039, 6.261], [3.827, 1.281, 10.466], [9.612, 7.793, 6.675], [8.996, 4.578, 7.551], [4.389, 8.449, 6.463], [5.712, 3.369, 7.763], [2.914, 6.249, 14.352], [4.183, 0.098, 23.457], [10.037, 3.496, 19.207], [5.655, 0.1, 22.072], [3.083, 0.102, 19.776], [2.89, 8.856, 23.829], [8.175, 7.098, 21.878], [6.906, 10.481, 18.247], [4.241, 8.84, 19.799], [0.703, 1.986, 18.203], [8.178, 3.599, 21.879], [6.941, 8.812, 20.271], [4.183, 3.599, 23.46], [6.767, 5.352, 22.363], [4.35, 0.216, 18.144], [0.646, 5.273, 18.248], [5.65, 7.1, 22.07], [0.084, 1.848, 23.88], [0.083, 8.85, 23.882], [5.809, 1.662, 18.477], [9.773, 0.596, 18.687], [8.153, 3.638, 19.684], [7.265, 1.822, 20.173], [4.198, 5.345, 19.816], [2.93, 0.1, 21.871], [5.331, 8.848, 23.885], [1.724, 9.022, 20.25], [9.435, 3.599, 23.46], [5.249, 2.144, 16.65], [1.516, 5.353, 22.358], [1.74, 1.834, 20.126], [1.229, 1.605, 16.194], [1.795, 0.094, 18.166], [1.52, 1.851, 22.356], [0.399, 7.102, 22.067], [10.011, 1.102, 13.214], [6.77, 1.849, 22.365], [4.375, 2.088, 19.82], [1.635, 5.335, 20.123], [5.369, 8.795, 17.983], [8.017, 7.15, 19.659], [5.655, 3.6, 22.073], [7.249, 5.344, 20.203], [1.519, 8.852, 22.355], [0.404, 0.101, 22.066], [0.081, 5.35, 23.882], [5.328, 5.35, 23.886], [7.094, 7.603, 17.884], [3.153, 3.728, 19.834], [9.433, 7.1, 23.459], [8.181, 0.093, 21.879], [1.5, 7.337, 18.37], [9.366, 6.214, 18.421], [4.124, 7.185, 17.879], [8.207, 10.393, 19.764], [2.928, 3.602, 21.875], [9.438, 0.097, 23.459], [8.141, 5.352, 23.833], [8.144, 1.852, 23.834], [0.448, 9.072, 18.486], [2.888, 5.355, 23.829], [1.51, 5.707, 16.534], [9.413, 8.697, 19.713], [6.768, 8.85, 22.363], [2.923, 7.109, 21.873], [0.402, 3.602, 22.067], [2.891, 1.852, 23.828], [4.18, 7.101, 23.458], [5.331, 1.849, 23.885], [3.14, 7.088, 19.67], [4.653, 9.093, 16.177], [8.141, 8.849, 23.836], [6.653, 3.372, 15.84], [8.578, 7.133, 16.321], [3.522, 0.524, 16.03], [7.846, 7.99, 14.548], [8.556, 2.671, 15.373], [5.235, 4.282, 14.758], [6.057, 8.638, 12.963], [0.372, 4.328, 14.007], [1.814, 3.861, 15.422], [9.139, 3.792, 15.97], [8.263, 4.889, 15.967], [7.088, 3.299, 17.996], [2.851, 7.519, 16.07], [7.024, 7.773, 13.517], [0.265, 10.453, 15.101], [10.075, 8.852, 16.658], [7.992, 2.011, 12.744], [0.862, 2.951, 11.894], [6.901, 6.58, 12.769], [2.104, 3.564, 18.078], [7.811, 5.857, 9.788]]}, "structure_after_r2SCAN": {"cell_angstrom": [10.5, 10.5, 29.0], "elements": "O Si Si Si O O O Si O O O Si Si O Si O Si Si Si O Si O O Si O O O Si Si O O O O O Si O O Si O O Si O O O O Si O O Si O O O O Si O Si O O O Si Si O O Si O O O O O O O O Hf O O Hf O O O O Hf O O Hf Hf O Hf O O O Hf O Hf O O O O O Hf O Hf O O O Hf O O Hf O O Hf Hf O O Hf O O O O Hf Hf O O O O Hf O Hf O O Hf O O O Hf O O O Hf O Hf O O Hf Dy Dy O O O O O Dy B O O Dy B Dy O Dy O O O O", "tags": "11100011111001000110111001011001110001011000001100101011000001110010000121212211121221122211111221212111221211112122221122111122221211222222112111111111111111111111", "positions_angstrom": [[6.202, 2.369, 14.132], [4.785, 2.632, 10.706], [6.75, 6.973, 9.081], [1.159, 3.825, 5.903], [6.919, 7.622, 5.919], [6.469, 1.469, 6.14], [9.92, 4.186, 9.781], [0.624, 4.618, 12.384], [1.775, 0.426, 12.436], [5.897, 10.168, 9.803], [3.918, 9.481, 11.332], [8.874, 3.632, 6.228], [10.361, 4.846, 8.404], [3.449, 2.883, 14.474], [3.841, 4.795, 5.707], [1.033, 4.197, 7.49], [7.846, 0.888, 6.818], [7.079, 0.758, 9.874], [4.325, 10.309, 9.975], [4.77, 3.497, 5.308], [8.79, 4.938, 10.747], [0.101, 0.944, 10.444], [2.113, 8.206, 12.685], [8.081, 8.376, 6.803], [1.217, 0.791, 8.14], [8.013, 3.852, 11.609], [1.856, 8.238, 7.321], [5.742, 7.404, 11.944], [0.682, 10.364, 9.369], [8.982, 2.022, 6.522], [10.392, 9.069, 8.772], [4.729, 3.216, 12.191], [4.305, 6.761, 12.271], [9.93, 5.561, 11.771], [2.26, 1.358, 7.037], [3.602, 4.779, 7.306], [3.718, 9.927, 8.53], [0.588, 1.49, 11.897], [2.317, 4.683, 5.114], [8.011, 0.544, 11.133], [4.856, 3.306, 13.786], [7.567, 8.204, 8.362], [1.594, 2.268, 5.888], [10.159, 4.002, 5.277], [4.715, 6.122, 5.385], [6.066, 3.047, 6.191], [2.002, 5.5, 12.196], [6.292, 2.183, 10.296], [0.318, 7.854, 7.796], [0.245, 6.421, 8.57], [1.694, 9.488, 10.297], [8.157, 9.908, 6.261], [2.016, 10.04, 15.253], [4.162, 3.597, 8.248], [10.328, 4.114, 16.681], [2.822, 6.712, 12.888], [7.372, 3.883, 5.667], [3.384, 2.216, 7.849], [7.768, 0.681, 8.403], [3.17, 9.232, 7.154], [5.41, 7.195, 6.395], [4.185, 3.853, 9.82], [5.875, 7.475, 10.346], [2.351, 9.527, 11.76], [5.585, 6.609, 7.91], [2.811, 0.039, 6.261], [3.873, 1.321, 10.428], [9.612, 7.793, 6.675], [8.996, 4.578, 7.551], [4.389, 8.449, 6.463], [5.712, 3.369, 7.763], [2.863, 6.434, 14.49], [4.192, 0.72, 23.248], [10.083, 4.033, 19.118], [5.664, 0.721, 21.864], [3.16, 0.676, 19.572], [2.899, 9.478, 23.621], [8.184, 7.719, 21.669], [6.98, 11.08, 18.009], [4.254, 9.387, 19.566], [0.73, 2.569, 18.054], [8.187, 4.22, 21.67], [6.929, 9.446, 20.058], [4.192, 4.221, 23.251], [6.776, 5.973, 22.155], [4.445, 0.762, 17.967], [0.573, 5.808, 18.111], [5.659, 7.722, 21.861], [0.093, 2.47, 23.672], [0.092, 9.472, 23.674], [5.858, 2.248, 18.305], [9.864, 1.134, 18.512], [8.178, 4.321, 19.468], [7.314, 2.445, 19.965], [4.224, 5.936, 19.626], [2.938, 0.722, 21.663], [5.34, 9.469, 23.677], [1.74, 9.612, 20.058], [9.444, 4.22, 23.252], [5.222, 2.8, 16.548], [1.525, 5.975, 22.15], [1.784, 2.456, 19.91], [1.322, 2.159, 16.077], [1.885, 0.654, 17.982], [1.529, 2.472, 22.148], [0.408, 7.724, 21.859], [9.973, 1.322, 13.089], [6.779, 2.471, 22.157], [4.387, 2.676, 19.626], [1.659, 5.94, 19.952], [5.383, 9.322, 17.701], [7.928, 7.745, 19.436], [5.664, 4.222, 21.864], [7.152, 5.961, 20.038], [1.528, 9.473, 22.147], [0.413, 0.722, 21.858], [0.09, 5.972, 23.674], [5.337, 5.972, 23.677], [7.153, 8.146, 17.616], [3.179, 4.327, 19.628], [9.442, 7.721, 23.251], [8.19, 0.715, 21.671], [1.505, 7.873, 18.17], [9.231, 6.529, 18.411], [4.076, 7.734, 17.643], [8.226, 10.989, 19.544], [2.936, 4.223, 21.667], [9.446, 0.718, 23.25], [8.15, 5.973, 23.625], [8.153, 2.473, 23.626], [0.478, 9.668, 18.34], [2.896, 5.977, 23.62], [0.773, 6.476, 16.236], [9.387, 9.238, 19.466], [6.777, 9.471, 22.154], [2.932, 7.73, 21.665], [0.411, 4.223, 21.859], [2.9, 2.474, 23.62], [4.189, 7.723, 23.249], [5.34, 2.471, 23.677], [3.152, 7.653, 19.468], [4.592, 9.638, 15.966], [8.15, 9.47, 23.627], [6.759, 3.809, 15.653], [8.916, 7.456, 16.13], [3.462, 1.084, 15.922], [8.078, 8.157, 14.348], [8.65, 2.934, 15.359], [5.415, 4.681, 14.472], [6.18, 8.718, 12.869], [0.35, 4.382, 13.948], [1.846, 4.439, 15.362], [9.232, 4.106, 15.842], [8.4, 5.224, 15.738], [7.149, 3.874, 17.811], [2.651, 8.077, 15.946], [7.201, 7.879, 13.383], [0.2, 11.051, 15.08], [10.108, 9.388, 16.541], [7.886, 2.05, 12.604], [0.94, 3.082, 11.794], [7.038, 6.659, 12.685], [2.122, 4.284, 17.839], [7.828, 5.905, 9.783]]}, "notes_on_the_results": {"known_limit": "Where our DFT code holds a lanthanide's 4f shell in the core, it uses pslibrary's PAW files with an added f projector. That projector was set by agreement with VASP, so a repeat in VASP isn't wholly independent. "}, "run_times": ["melt and quench of 2 cells with the learned potential PET-MAD, 64 runs (164 atoms): 3,274 to 5,510 s each on 4 vCPUs (AMD EPYC).", "r²SCAN relaxation in our DFT code, 128 runs (164 atoms): 138 to 979 s each on 16 vCPUs (AMD EPYC, Intel Xeon).", "HSE06 single point in our DFT code, 4 runs (164 atoms): 504 to 807 s each on 16 vCPUs (AMD EPYC)."]}